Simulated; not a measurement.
{"formula": "Sc4Zn2In5", "space_group": "P2/m", "property": "orbital make-up of the electronic states", "method": {"name": "r²SCAN, with Löwdin's projections of the states", "program": "our DFT code", "known_error": "In our tests on 61 crystals, our DFT code and VASP agreed within 0.05 eV on a centre and 1 point on a share nine times in ten, but another choice of orbitals often changes a share by 10 to 60% of itself, and typically moves a centre by 0.1 eV, or by 0.3 for an early metal's d and 0.7 for a metal's p."}, "notes": ["Our DFT code projects the states on free atoms' orbitals, made orthogonal by Löwdin's method, and our own script averages over energy, so counts and shares are approximate.", "A shell's centre is the mean energy of the middle 80% of its filled states, over all its element's atoms, and its marks are the means around their 10% and 90% points. Its count includes its share of the bonds, so a formally empty shell has one too.", "In our tests against measurement (in arXiv:1505.05245 and arXiv:2007.11150), r²SCAN put the d states of Zn and Cd 1.6 to 3.2 eV too high.", "Energies are from the Fermi level, and states are counted down to −17 eV. A shell may have gaps between its marks, so its centre is a mean and needn't be a level. Weight in a distant band can pull a mark far out, and the centre too.", "Densities of states are of both spins, and are converged to about 5%, except beside narrow peaks and in dips. Those at the Fermi level are averaged over about 0.1 eV, so beside a steep edge they take in its tail.", "The rest of the states lies in shells that aren't named, such as most elements' outer s, or in no orbital, as between the atoms. Most metals' empty p shells aren't projected on, so their neighbours' counts and shares take in part of that weight.", "The d shell of Sc is wide enough to take in part of the neighbours' states, so its weight in the filled states and at the Fermi level can be too high.", "These states are calculated without spin–orbit coupling, which would split In 5p."], "caution": "The crystal's structure or ground state is in some doubt; see the notes after the results.", "values": {"filled_shells": {"Sc 3d": {"electrons_per_atom": 2.0, "centre_eV": -1.56, "lower_mark_eV": -5.1, "upper_mark_eV": -0.2}, "Zn 3d": {"electrons_per_atom": 9.9, "centre_eV": -7.48, "lower_mark_eV": -7.8, "upper_mark_eV": -7.2}, "In 5s": {"electrons_per_atom": 1.2, "centre_eV": -5.72, "lower_mark_eV": -8.2, "upper_mark_eV": -2.3}, "In 5p": {"electrons_per_atom": 2.4, "centre_eV": -2.72, "lower_mark_eV": -6.7, "upper_mark_eV": -0.6}}, "states_at_the_fermi_level_per_eV_per_atom": 0.62, "mean_states_per_eV_per_atom_in_ranges_from_the_fermi_level": {"−1.5 to 0 eV": 0.6, "−0.3 to 0 eV": 0.62, "0 to 0.3 eV": 0.62, "0 to 1.5 eV": 0.59}, "shares_at_the_fermi_level_percent": {"Sc 3d": 66, "In 5p": 22, "In 5s": 2, "Zn 3d": 1, "the rest": 9}, "states_at_the_fermi_level_per_eV_per_atom_of_its_element": {"Sc 3d": 1.11, "Zn 3d": 0.022, "In 5s": 0.033, "In 5p": 0.3}}, "structure": {"cell": {"a": 7.524, "b": 3.382, "c": 9.246, "beta": 93.97}, "sites": [["Sc", "2m", 0.2651, 0, 0.5729], ["Sc", "2m", 0.3089, 0, 0.1385], ["Zn", "2n", 0.4276, 0.5, 0.373], ["In", "1b", 0, 0.5, 0], ["In", "2n", 0.0509, 0.5, 0.3306], ["In", "2n", 0.3465, 0.5, 0.8553]], "relaxed_in": "r²SCAN", "starting_structure": "a calculated one from the Alexandria database"}, "ground_state": {"method": "r²SCAN", "program": "our DFT code", "energy_above_hull_meV_per_atom": 37, "magnetic_order": "ferromagnetic", "kind_of_order_is_decided_in_this_method": false}, "notes_on_the_results": {"notes": ["Within 1.5 eV of the Fermi level the density of states, per eV and atom and averaged over about 0.1 eV, is highest (0.90) at the upper end of that range. Within 1.5 eV of the Fermi level it is lowest (0.33) at +0.95 eV.", "The remaining notes are on the crystal's structure and ground state.", "The magnetic order is undecided, since the lowest states are too close to rank with confidence. DFT often gives a metal weak moments that the real one lacks, so this one's may not be real."]}, "run_times": {"this_property": ["Our DFT code, r²SCAN single point with density of states, 2 runs (11 atoms, 1,197-point k-mesh for the density of states, spin-polarised): 1.7 min (220 k-points) and 2.7 min (672 k-points) on 16 vCPUs (AMD EPYC)."]}}